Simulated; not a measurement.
{"formula": "Tl3AsO4", "space_group": "P6_3", "property": "quasiparticle band gap", "method": {"name": "G₀W₀ from r²SCAN, without phonons or spin–orbit coupling, but for the values that name the coupling", "program": "dft", "known_error": "In our tests on nine simple compounds of Tl, Pb or Bi, G₀W₀ from r²SCAN was 0.3 eV too wide on average with spin–orbit coupling."}, "notes": ["For the gap with spin–orbit coupling, each band edge is moved as the coupling moves it in r²SCAN.", "Excitons absorb light below this gap: by some tens of meV in a covalent semiconductor, by up to several tenths of an eV in an oxide, and by 1 to 4 eV where molecular ions or separate groups, such as NO₂⁻ or VO₄³⁻, hold them.", "The DFT code gives the quasiparticle levels, and our own scripts extrapolate them in plane waves and k-points and interpolate them onto a denser mesh of k-points.", "Coordinates of k are in the reciprocal axes of the conventional cell."], "structure": {"cell": {"a": 8.737, "c": 5.206}, "sites": [["Tl", "6c", 0.089, 0.3623, 0], ["As", "2b", "1/3", "2/3", 0.4849], ["O", "2b", "1/3", "2/3", 0.1552], ["O", "6c", 0.1249, 0.5253, 0.5853]], "relaxed_in": "r²SCAN", "starting_structure": "a calculated one from the Materials Project"}, "values": {"band_gap_eV": 4.22, "gap_type": "indirect", "valence_top_at": "near k = (0.33, 0.07, 0)", "conduction_bottom_at": "Γ", "least_direct_gap_eV": 4.43, "least_direct_gap_at": "Γ", "numerical_error_eV": 0.08, "quasiparticle_weight_at_valence_top": 0.78, "quasiparticle_weight_at_conduction_bottom": 0.83, "gap_between_the_same_states_in_r²SCAN_eV": 2.88, "gap_between_the_same_states_with_bare_exchange_eV": 9.1, "band_gap_with_spin_orbit_eV": 4.13, "least_direct_gap_with_spin_orbit_eV": 4.35}, "ground_state": {"method": "r²SCAN", "program": "dft", "energy_above_hull_meV_per_atom": 0, "band_gap_eV": 2.88, "band_gap_with_spin_orbit_eV": 2.8, "magnetic_order": "none"}, "notes_on_the_results": {"notes": ["On 36 k-points, with the screening and the empty bands cut off at 100 eV, G₀W₀'s gap is an unconverged 3.83 eV. Extrapolating the mesh, from 12 and 36 points, changes that by 0.00 eV. Extrapolating the basis, by runs with harder PAW files and cutoffs of up to 260 eV on a coarser mesh, and by a remainder that is fitted to higher cutoffs in small cells, changes it by +0.39 eV. An edge lies between the mesh's points, where the correction is interpolated. The numerical error is about ±0.08 eV, mostly from the basis."]}, "run_times": {"this_property": ["G₀W₀@r²SCAN quasiparticle energies with their ground state, 4 runs (16 atoms): from 17 s (2 k-points, 859 bands, 100 eV screening cutoff) to 62 s (2 k-points, 1,758 bands, 165 eV screening cutoff) on 4 vCPUs (AMD EPYC), summing to 3.0 min.", "G₀W₀@r²SCAN quasiparticle energies with their ground state, 2 runs (16 atoms): 41 s (2 k-points, 3,378 bands, 260 eV screening cutoff) and 47 s (36 k-points, 859 bands, 100 eV screening cutoff) on 16 vCPUs (AMD EPYC).", "r²SCAN single point with band energies (16 atoms, 45 k-points, bands at 8 k-points): 14 s on 4 vCPUs (AMD EPYC).", "r²SCAN+SOC single point with band energies (16 atoms, 45 k-points, with a search for the band edges over many further k-points): 38 s on 16 vCPUs (Intel Xeon).", "r²SCAN single point with band energies (16 atoms, 45 k-points, bands at 2 k-points): 15 s on 4 vCPUs (Intel Xeon).", "Together these used 47 vCPU-minutes."]}}